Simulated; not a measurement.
{"material": "amorphous SiO₂/largely crystalline HfO₂ with an oxide layer of 75% Ti and 25% Tc", "family": "dipole layers between amorphous silica and largely crystalline hafnia", "design": {"dopant": "Tc", "codopant": "Ti", "share": 75}, "added_cations_1e14_per_cm2": {"Tc": 1.81, "Ti": 5.44}, "method": "Learned potentials made this structure. NEP89 quenched the two films, and PET-MAD relaxed them, and then, with every mass set to 25 u, melted the middle of the stack at 5000 K, held it at 3200 K for 4.5 ps, cooled it to 1400 K in 9 ps and then to 100 K, and relaxed it. r²SCAN at 500 eV (PAW, Γ point, dipole correction) then relaxed it for up to 12 steps, towards 0.12 eV/Å. Atoms tagged 0 stayed where the potentials put them, and those tagged 2 moved as one body. The undoped stacks' and crystalline oxides' values were calculated beforehand in the DFT code, with the same PAW files. A threshold shift is the vacuum step of a blank, which is the same stack with a layer of HfO₂, less this stack's. In trials with Tc alone, no chain of bonds joined the silica to the hafnia in 8 of 11 cells. The shift of such a cell is that of two separate faces with the oxide between them, and not of a bonded gate stack.", "check_against_measurements": "This method missed its check: for six elements, differences between mean shifts were 0.32 V off, where 0.25 was allowed and predicting no change gives 0.44. That supports a large change's direction, and not its size. The other quantities are unchecked. No measured shift was compared for Tc. Measured with Ti alone, in other stacks: about +0.25 V for 1 nm of its oxide (Maeng et al., Applied Physics Letters 96, 082905, 2010).", "limits": "There is no silicon channel, gate metal or fixed charge, and the layer was put at the interface by hand. The potentials have no explicit long-range electrostatics. PET-MAD's energies favour large dipoles more than r²SCAN's do, so it probably exaggerates differences between layers. The slab's free faces can set its gap. The melt's height is fixed by an assumed volume for each oxide, which the added thickness mostly repeats.", "note": "This is one small glass. Its step scatters from glass to glass by 0.6 to 1.2 V, depending on the layer, so only the mean of many is a prediction. A state's shares are as the DFT code divides it among the atoms, and another division would give other shares.", "zero_of_the_shifts": "The blank only adds HfO₂ to HfO₂, which should shift nothing, yet its vacuum step lies 0.26 ± 0.05 V from that of the stack with no layer, for an unknown cause. So the zero of these shifts is unsure by about that much, and those from the blank were mostly more negative than the measured ones.", "threshold_shift_of_all_cells_V": {"mean": -0.349, "standard_error": 0.079, "cells": 114, "mean_from_the_stack_with_no_layer": -0.101}, "r2SCAN": {"vacuum_step_hafnia_less_silica_eV": -1.951, "slab_gap_eV": 1.738, "highest_filled_state_shares": {"O": 0.96, "Si": 0.04, "Hf": 0.0, "Ti": 0.0, "Tc": 0.0}, "lowest_empty_state_shares": {"O": 0.45, "Si": 0.0, "Hf": 0.02, "Ti": 0.05, "Tc": 0.48}, "threshold_shift_V": 0.983, "largest_force_left_eV_per_angstrom": 0.116, "dopants": {"Tc": {"effective_coordination_number": 4.13, "oxygen_bond_angstrom": 1.739, "share_of_its_oxygens_on_Si": 0.0, "share_of_its_oxygens_on_Hf": 0.44}, "Ti": {"effective_coordination_number": 4.45, "oxygen_bond_angstrom": 1.879, "share_of_its_oxygens_on_Si": 0.17, "share_of_its_oxygens_on_Hf": 0.7}}, "Si_O_Si_bridges": 46, "oxygens_on_one_Si": 4, "O_O_bonds": 0}, "structure_from_the_learned_potentials": {"cell_angstrom": [10.5, 10.5, 30.0], "elements": "O O O Si O O Si O O Si Si Si O O Si Si O Si O Si O Si Si Si O O Si O Si O O O Si Si O O Si O O Si O O Si O O O O O O O O O O Si O Si Si O O Si O O O O O O O O Si O O O O Hf Hf O O O O O O O O Hf Hf O O Hf O O O Hf O O O O Hf Hf O O O O Hf O Hf O O O Hf O Hf Hf O O O O O Hf Hf Hf O O O Hf Hf O O Hf O Hf O O O Hf O Hf O O O O Hf O Hf O Ti O O O O O O O O O Ti O O O Tc O O O Ti O O Tc O Ti Ti Ti O", "tags": "011011110011110001000010000011011101011110111101000011001110011110001010212112212221211212111111112222111222212212111221122122111222221121122211111111111111111111111111111", "positions_angstrom": [[9.99, 1.163, 5.433], [6.805, 1.112, 10.874], [4.647, 8.122, 13.237], [6.334, 0.602, 7.223], [10.206, 8.2, 9.367], [8.839, 5.087, 11.918], [9.553, 3.635, 11.743], [0.751, 9.524, 11.19], [8.33, 4.993, 7.926], [7.31, 4.896, 9.19], [0.004, 1.905, 9.371], [3.936, 8.68, 9.705], [8.373, 9.478, 10.711], [10.258, 3.208, 10.311], [10.016, 8.405, 7.814], [2.273, 7.023, 7.043], [2.165, 5.665, 6.145], [8.161, 6.494, 11.51], [5.89, 4.426, 8.509], [10.462, 2.546, 6.222], [2.137, 4.033, 8.214], [7.879, 7.685, 6.0], [4.359, 4.216, 11.632], [8.198, 4.75, 6.309], [9.816, 9.944, 7.313], [5.176, 10.099, 6.671], [4.969, 8.501, 6.893], [7.59, 0.715, 6.205], [7.04, 2.641, 11.3], [7.517, 6.246, 10.015], [8.616, 7.689, 7.437], [5.625, 3.228, 11.78], [1.704, 4.51, 12.4], [9.84, 8.76, 10.831], [2.608, 6.528, 8.568], [7.588, 3.578, 10.087], [9.007, 10.452, 5.988], [1.81, 5.364, 13.798], [3.936, 4.58, 10.096], [7.824, 0.275, 9.943], [4.03, 7.248, 15.646], [3.49, 7.952, 6.449], [5.204, 7.101, 12.124], [9.429, 7.485, 11.728], [9.181, 1.045, 9.623], [7.73, 9.251, 21.084], [8.546, 9.016, 5.236], [0.363, 3.636, 12.687], [6.987, 0.029, 8.588], [0.841, 7.789, 7.092], [8.214, 6.169, 5.466], [1.482, 3.083, 5.862], [4.475, 7.575, 10.762], [5.009, 8.187, 14.792], [6.249, 7.796, 6.155], [5.566, 3.624, 7.11], [2.534, 5.108, 9.447], [6.836, 7.074, 12.243], [1.367, 1.042, 9.719], [2.477, 4.132, 6.63], [10.492, 2.224, 7.805], [8.366, 2.628, 12.261], [3.574, 10.048, 10.692], [2.405, 8.968, 9.065], [4.726, 5.586, 12.4], [5.664, 2.043, 7.423], [4.088, 3.887, 6.482], [4.992, 8.235, 8.482], [1.964, 10.102, 10.215], [6.736, 4.058, 6.062], [1.632, 5.236, 10.863], [9.41, 3.754, 5.879], [3.645, 0.527, 22.75], [9.002, 0.45, 20.652], [2.232, 5.784, 23.235], [2.297, 4.092, 19.089], [1.861, 6.393, 16.876], [8.853, 2.285, 24.715], [8.855, 9.281, 24.716], [9.987, 4.169, 18.964], [1.117, 0.534, 22.95], [6.368, 4.035, 22.95], [0.795, 9.285, 24.762], [2.969, 2.85, 17.49], [10.149, 0.533, 24.342], [10.225, 9.188, 20.569], [10.125, 6.98, 18.799], [2.233, 9.283, 23.235], [3.514, 1.219, 16.514], [8.854, 5.785, 24.717], [1.8, 0.211, 13.676], [8.769, 4.23, 20.605], [3.332, 4.282, 16.112], [7.868, 2.882, 17.443], [7.662, 5.883, 21.121], [7.085, 4.302, 19.328], [3.702, 7.467, 20.671], [1.222, 10.037, 19.348], [8.896, 7.528, 22.757], [3.603, 9.281, 24.708], [8.897, 0.529, 22.759], [0.794, 2.284, 24.763], [1.076, 5.662, 19.534], [2.562, 9.382, 20.972], [6.393, 2.228, 19.012], [6.369, 0.536, 22.949], [3.644, 4.031, 22.752], [1.116, 4.034, 22.947], [4.896, 7.534, 24.337], [10.493, 1.072, 19.6], [7.485, 9.285, 23.243], [2.231, 2.285, 23.234], [7.394, 7.54, 19.266], [6.042, 2.284, 24.763], [4.952, 5.73, 20.719], [9.619, 10.049, 13.399], [8.801, 8.414, 16.414], [4.896, 0.533, 24.335], [10.149, 4.033, 24.341], [9.062, 7.52, 20.553], [0.773, 8.428, 15.055], [1.118, 7.533, 22.949], [6.37, 7.535, 22.952], [0.046, 7.593, 16.832], [4.896, 4.033, 24.336], [6.043, 5.783, 24.764], [1.11, 3.32, 16.548], [3.763, 3.868, 20.566], [4.629, 3.268, 18.606], [7.483, 2.285, 23.242], [3.602, 2.282, 24.705], [3.603, 5.785, 24.707], [0.796, 5.782, 24.762], [10.149, 7.533, 24.341], [0.804, 9.175, 17.705], [9.742, 3.786, 16.976], [3.646, 7.529, 22.75], [5.196, 0.408, 19.043], [2.633, 2.292, 21.19], [8.894, 4.032, 22.759], [7.484, 5.784, 23.244], [6.043, 9.286, 24.763], [3.867, 0.681, 20.614], [5.127, 8.853, 20.46], [3.555, 7.252, 17.408], [0.05, 0.621, 15.753], [2.443, 7.21, 19.158], [6.571, 7.738, 15.007], [5.016, 6.543, 18.296], [2.434, 5.689, 21.148], [8.891, 2.799, 15.321], [3.043, 3.578, 12.325], [6.267, 2.844, 14.727], [7.634, 0.453, 19.198], [6.556, 9.37, 19.409], [5.203, 2.299, 20.807], [6.383, 9.222, 17.544], [5.087, 9.723, 15.37], [0.446, 10.092, 14.463], [2.666, 0.933, 19.025], [7.626, 0.399, 15.201], [10.143, 5.501, 16.176], [7.273, 9.096, 15.954], [10.197, 5.761, 21.008], [8.045, 2.341, 20.973], [7.326, 2.049, 15.731], [3.63, 9.023, 17.661], [6.317, 5.98, 19.497], [4.624, 10.456, 17.055], [1.78, 4.98, 15.615], [6.115, 1.438, 17.032]]}, "structure_after_r2SCAN": {"cell_angstrom": [10.5, 10.5, 30.0], "elements": "O O O Si O O Si O O Si Si Si O O Si Si O Si O Si O Si Si Si O O Si O Si O O O Si Si O O Si O O Si O O Si O O O O O O O O O O Si O Si Si O O Si O O O O O O O O Si O O O O Hf Hf O O O O O O O O Hf Hf O O Hf O O O Hf O O O O Hf Hf O O O O Hf O Hf O O O Hf O Hf Hf O O O O O Hf Hf Hf O O O Hf Hf O O Hf O Hf O O O Hf O Hf O O O O Hf O Hf O Ti O O O O O O O O O Ti O O O Tc O O O Ti O O Tc O Ti Ti Ti O", "tags": "011011110011110001000010000011011101011110111101000011001110011110001010212112212221211212111111112222111222212212111221122122111222221121122211111111111111111111111111111", "positions_angstrom": [[9.99, 1.163, 5.433], [6.824, 1.143, 10.885], [4.727, 8.294, 13.19], [6.334, 0.602, 7.223], [10.196, 8.177, 9.362], [8.843, 5.115, 11.917], [9.59, 3.677, 11.751], [0.772, 9.492, 11.168], [8.33, 4.993, 7.926], [7.31, 4.896, 9.19], [0.012, 1.911, 9.373], [3.941, 8.692, 9.696], [8.382, 9.491, 10.699], [10.297, 3.206, 10.336], [10.016, 8.405, 7.814], [2.273, 7.023, 7.043], [2.165, 5.665, 6.145], [8.166, 6.519, 11.509], [5.89, 4.426, 8.509], [10.462, 2.546, 6.222], [2.137, 4.033, 8.214], [7.879, 7.685, 6.0], [4.382, 4.296, 11.658], [8.198, 4.75, 6.309], [9.816, 9.944, 7.313], [5.176, 10.099, 6.671], [4.969, 8.501, 6.893], [7.59, 0.715, 6.205], [7.061, 2.676, 11.303], [7.503, 6.246, 10.028], [8.616, 7.689, 7.437], [5.652, 3.3, 11.782], [1.722, 4.639, 12.376], [9.846, 8.763, 10.812], [2.608, 6.528, 8.568], [7.618, 3.58, 10.075], [9.007, 10.452, 5.988], [1.839, 5.661, 13.659], [3.944, 4.626, 10.118], [7.826, 0.294, 9.939], [4.167, 7.904, 15.682], [3.49, 7.952, 6.449], [5.233, 7.181, 12.132], [9.434, 7.51, 11.736], [9.182, 1.064, 9.624], [8.037, 10.123, 20.812], [8.546, 9.016, 5.236], [0.398, 3.758, 12.707], [6.987, 0.029, 8.588], [0.841, 7.789, 7.092], [8.214, 6.169, 5.466], [1.482, 3.083, 5.862], [4.481, 7.603, 10.767], [5.14, 8.705, 14.676], [6.249, 7.796, 6.155], [5.566, 3.624, 7.11], [2.544, 5.115, 9.432], [6.861, 7.123, 12.259], [1.367, 1.037, 9.712], [2.477, 4.132, 6.63], [10.492, 2.224, 7.805], [8.394, 2.673, 12.267], [3.602, 10.074, 10.657], [2.406, 8.962, 9.066], [4.747, 5.673, 12.432], [5.664, 2.043, 7.423], [4.088, 3.887, 6.482], [4.992, 8.235, 8.482], [1.985, 10.111, 10.211], [6.736, 4.058, 6.062], [1.624, 5.275, 10.822], [9.41, 3.754, 5.879], [3.992, 1.403, 22.492], [9.312, 1.301, 20.358], [2.58, 6.66, 22.977], [2.544, 4.934, 18.894], [1.985, 7.072, 16.953], [9.2, 3.161, 24.456], [9.202, 10.157, 24.458], [10.26, 4.987, 18.724], [1.464, 1.41, 22.692], [6.716, 4.912, 22.692], [1.143, 10.161, 24.504], [3.131, 3.54, 17.373], [10.496, 1.41, 24.084], [10.532, 10.005, 20.288], [10.234, 7.775, 18.536], [2.581, 10.16, 22.977], [3.769, 2.037, 16.223], [9.201, 6.662, 24.459], [1.965, 0.583, 13.056], [9.072, 5.085, 20.344], [3.539, 5.0, 15.962], [8.066, 3.704, 17.184], [7.965, 6.755, 20.858], [7.334, 5.169, 19.092], [3.984, 8.356, 20.389], [1.526, 10.736, 19.013], [9.244, 8.404, 22.499], [3.95, 10.158, 24.45], [9.244, 1.406, 22.501], [1.142, 3.161, 24.505], [1.344, 6.54, 19.248], [2.858, 10.285, 20.743], [6.607, 3.074, 18.704], [6.716, 1.412, 22.691], [3.991, 4.907, 22.494], [1.463, 4.91, 22.689], [5.244, 8.41, 24.079], [10.755, 1.786, 19.186], [7.832, 10.161, 22.984], [2.579, 3.161, 22.976], [7.551, 8.412, 19.05], [6.39, 3.16, 24.505], [5.318, 6.55, 20.654], [9.736, 10.475, 13.208], [8.978, 9.198, 16.142], [5.243, 1.409, 24.077], [10.496, 4.91, 24.083], [9.327, 8.389, 20.286], [1.049, 8.966, 14.787], [1.466, 8.409, 22.691], [6.717, 8.412, 22.694], [0.183, 8.313, 16.581], [5.244, 4.91, 24.078], [6.391, 6.66, 24.506], [1.319, 4.063, 16.418], [4.042, 4.721, 20.328], [4.841, 4.099, 18.353], [7.831, 3.161, 22.984], [3.949, 3.158, 24.447], [3.951, 6.661, 24.448], [1.144, 6.659, 24.503], [10.496, 8.409, 24.083], [0.98, 9.915, 17.369], [9.939, 4.556, 16.766], [3.993, 8.406, 22.492], [5.412, 1.264, 18.712], [2.943, 3.157, 20.934], [9.241, 4.908, 22.501], [7.831, 6.661, 22.986], [6.39, 10.162, 24.505], [4.145, 1.508, 20.348], [5.368, 9.896, 20.327], [3.563, 8.186, 17.363], [0.513, 1.225, 15.284], [2.435, 8.343, 19.086], [6.705, 8.317, 14.931], [4.929, 7.67, 18.517], [2.786, 6.579, 20.842], [9.205, 3.446, 15.122], [3.059, 3.703, 12.382], [6.614, 3.658, 14.458], [7.853, 1.324, 18.969], [6.771, 10.26, 19.18], [5.511, 3.133, 20.528], [6.586, 10.078, 17.27], [5.176, 10.302, 15.085], [0.702, 10.583, 14.056], [2.887, 1.799, 18.769], [7.752, 1.114, 14.918], [10.315, 6.25, 15.952], [7.429, 9.802, 15.677], [10.498, 6.624, 20.75], [8.431, 3.2, 20.727], [7.598, 2.781, 15.468], [3.712, 9.978, 17.461], [6.578, 6.824, 19.405], [4.842, 11.245, 16.721], [2.01, 5.668, 15.495], [6.323, 2.268, 16.722]]}, "run_times": ["melt and quench of 2 cells with the learned potential PET-MAD, 64 runs (171 atoms): 2,274 to 5,690 s each on 4 vCPUs (AMD EPYC, Intel Xeon).", "r²SCAN relaxation, 128 runs (171 atoms): 137 to 883 s each on 16 vCPUs (AMD EPYC, Intel Xeon).", "HSE06 single point, 3 runs (171 atoms): 1,009 to 1,162 s each on 16 vCPUs (AMD EPYC)."]}